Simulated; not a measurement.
{"formula": "Cu2MgSnTe4", "space_group": "I-42m", "property": "electronic permittivity and Born charges", "method": {"name": "HSE06 perturbation theory, with the ions held, on the structure from r²SCAN+rVV10", "program": "dft", "known_error": "In our tests of HSE06 on 19 crystals without moments, the electronic permittivity was typically 2% from the measured one, and at worst 35% too low."}, "notes": ["The structure's stability wasn't tested in HSE06.", "The remaining notes are on the crystal's structure and ground state.", "The ground state's two gaps alone don't show whether spin–orbit coupling has inverted the bands.", "r²SCAN+rVV10 puts Cu's and Ag's filled d levels too high, so such a compound's gap is typically 0.6 to 1.1 eV too narrow, and can close.", "With spin–orbit coupling a gap in r²SCAN+rVV10 is usually too narrow, unless the bands are inverted, so it needn't be nearer the real one than the gap without."], "caution": "Some of these results are doubtful; see the notes after them.", "structure": {"cell": {"a": 6.197, "c": 12.299}, "sites": [["Cu", "4d", 0, 0.5, 0.25], ["Mg", "2a", 0, 0, 0], ["Sn", "2b", 0, 0, 0.5], ["Te", "8i", 0.2497, 0.2497, 0.1405]], "relaxed_in": "r²SCAN+rVV10", "starting_structure": "a calculated one from the Open Quantum Materials Database"}, "values": {"electronic_permittivity": null, "refractive_index": null, "principal_refractive_indices": null, "birefringence": null, "reflectance_below_the_gap": null, "electronic_polarisability_Å3_per_formula_unit": null, "electronic_permittivity_tensor": null, "born_charges_e": null}, "ground_state": {"method": "r²SCAN+rVV10", "program": "dft", "energy_above_hull_meV_per_atom": 28, "magnetic_order": "none"}, "notes_on_the_results": {"notes": ["The numbers that follow are only as calculated, and are too unsure to count as results. The response to a field didn't converge with the k-points of our usual mesh, and no finer one was run.", "Electronic permittivity ε∞, with the ions held: 8.01 in the plane of a and b and 9.08 along c, with a mean of 8.36. Well below the gap and above the vibrations, the mean gives a refractive index of 2.892, and the birefringence is 0.183, with the higher index for a field along c.", "Born charges in e, as means over directions: Cu +0.82, Mg +2.04 (principal values +1.72, +2.21 and +2.21), Sn +2.58 (principal values +2.38, +2.38 and +2.97), Te −1.57 (principal values −2.15, −1.35 and −1.21).", "Where the gap without exact exchange is narrow or closed, as it is here, HSE06's electronic permittivity can be far off.", "Spin–orbit coupling may invert the bands, and these values, which leave it out, could then be far off."]}, "run_times": {"this_property": ["HSE06 single point (8 atoms, 32 k-points): 24 s on 16 vCPUs (AMD EPYC).", "HSE06 DFPT permittivity and Born charges with their ground state (8 atoms, 32 k-points): 11 min on 16 vCPUs (AMD EPYC).", "Together these used 2.9 vCPU-hours."]}}